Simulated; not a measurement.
{"formula": "Cu3N", "space_group": "Pm-3m", "property": "the optical frequencies, with the atoms that move in each", "method": {"name": "lattice dynamics at Γ, starting from the crystal as relaxed in r²SCAN+D3", "program": "our DFT code", "run_in": "r²SCAN+D3", "as_run": ["Our DFT code calculated the vibrations at Γ by perturbation theory in r²SCAN+D3, for the relaxed crystal."], "in_general": "The harmonic frequencies at the zone centre of the primitive cell are calculated in the ground state's own method and magnetic order, for a metal or an insulator. They leave out the longitudinal shift, anharmonicity and the rest of the zone, so they can't show that a crystal is stable. Against 15 or more crystals' measurements, r²SCAN's and HSE06's highest frequency was typically 2 or 3% off, more if soft. Our DFT code gives the force constants, or VASP the forces on displaced atoms, from which our own scripts take them. The scripts impose the crystal's symmetry and the acoustic sum rule, and find the modes."}, "notes": ["Our DFT code calculated the vibrations at Γ by perturbation theory in r²SCAN+D3, for the relaxed crystal."], "structure": {"cell": {"a": 3.768}, "sites": [["Cu", "3c", 0, 0.5, 0.5], ["N", "1b", 0.5, 0.5, 0.5]], "relaxed_in": "r²SCAN+D3", "starting_structure": "a measured one from the Crystallography Open Database"}, "values": {"lowest_optical_vibration_at_Γ_in_cm⁻¹": 93, "highest_vibration_at_Γ_without_the_longitudinal_shift_in_cm⁻¹": 687}, "notes_on_the_results": {"notes": ["Optical vibrations at Γ in cm⁻¹, each with the element that has the largest share of its kinetic energy: 93 (×3, 100% Cu), 160 (×3, 89% Cu), 687 (×3, 82% N). In a polar crystal these are the transverse frequencies.", "Each element's frequency in cm⁻¹, if one of its atoms moved in every primitive cell, all in step, with the other atoms held, as a root mean square over sites and directions: Cu 197 and N 624. That leaves out the forces between an atom and its own copies, the nearest 3.8 Å away, so an atom that moved alone could be far faster. The root mean square of all the frequencies at Γ, with the three acoustic ones as zero, is 355 cm⁻¹."]}, "run_times": {"this_calculation": ["Our DFT code, r²SCAN+D3 DFPT Γ-point phonons with their ground state (4 atoms, 686 k-points): 11 s on 4 vCPUs (AMD EPYC)."]}}